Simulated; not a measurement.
{"formula": "Rb3Ce2YSe6", "space_group": "C2/m", "property": "relaxed structure and formation energy", "method": {"name": "r²SCAN+rVV10", "program": "dft", "known_error": "On compounds with a large volume per atom in our tests, it missed measured formation enthalpies by 0.06 eV per atom and volumes by 1.7% on average. Its competing phases and elements may have used any of our builds. Put on one zero, their energies agreed within 0.13 meV per atom in nine of ten, but about one magnetic run in fifty ended in another state."}, "notes": ["A learned potential took the relaxation's first steps, and DFT finished it. No distortion of lower symmetry was looked for, except any that an order of spins or orbitals brings, so the crystal may be unstable against one.", "The hull is built from a list of measured and predicted phases of these elements, in the same method. Most of those were relaxed by a learned potential and then loosely by DFT, which in a few left the potential's cell as it was.", "In our tests the cohesive energies of 22 transition metals missed by 0.4 eV per atom on average, and a compound carries its elements' errors in proportion.", "A label such as Rb1 counts that element's sites, in the structure's order.", "The formation energy is relative to bcc Rb, fcc Ce, hcp Y (ferromagnetic in r²SCAN+rVV10, unlike the real metal; the moments lower that metal by about 40 meV per Y atom) and trigonal Se.", "Our list of phases has no other structure of this formula, so none was compared.", "r²SCAN leaves the 4f electron of trivalent Ce at the Fermi level, which can make an insulator a metal. A partly filled 4f shell has several states in r²SCAN, and a calculation can end in one that is up to 0.1 eV per atom above the lowest.", "r²SCAN+rVV10 can choose the wrong magnetic order, or give one to a crystal that really has none.", "The moment on Ce is the spin alone, without the orbital moment, which opposes the spin and is usually larger."], "caution": "Some of these results are doubtful; see the notes after them.", "structure": {"cell": {"a": 7.497, "b": 12.985, "c": 8.274, "beta": 107.59}, "sites": [["Rb", "2a", 0, 0, 0], ["Rb", "4g", 0, 0.3314, 0], ["Ce", "4h", 0, 0.1664, 0.5], ["Y", "2d", 0, 0.5, 0.5], ["Se", "4i", 0.2432, 0, 0.7017], ["Se", "8j", 0.229, 0.3378, 0.7009]], "relaxed_in": "r²SCAN+rVV10", "before_relaxation": {"source": "a calculated one from the Alexandria database", "space_group": "C2/m", "cell": {"a": 7.552, "b": 13.082, "c": 8.373, "beta": 107.5}, "sites": [["Rb", "2a", 0, 0, 0], ["Rb", "4g", 0, 0.3325, 0], ["Ce", "4h", 0, 0.1666, 0.5], ["Y", "2d", 0, 0.5, 0.5], ["Se", "4i", 0.2405, 0, 0.6984], ["Se", "8j", 0.2289, 0.3371, 0.6982]]}}, "values": {"formation_energy_eV_per_atom": -2.022, "energy_above_hull_meV_per_atom": 3, "cohesive_energy_eV_per_atom": 4.67, "band_gap_eV": 1.03, "gap_is_direct": true, "least_direct_gap_eV": 1.03, "density_g_per_cm3": 4.75, "volume_Å3_per_atom": 31.99, "magnetic_order": "antiferromagnetic", "kind_of_order_is_decided_in_this_method": false, "net_moment_μB_per_formula_unit": 0.0, "dimensions_of_bonding": 3, "is_polar": false, "nearest_neighbours_Å": {"Y–Se": 2.9, "Ce–Se": 2.99, "Rb–Se": 3.41}, "neighbours": {"Rb1": "6 Se (4 at 3.41 and 2 at 3.48 Å) [RbSe₆ octahedron, angles 76 to 104°]", "Rb2": "6 Se (2 at 3.41, 2 at 3.42 and 2 at 3.47 Å) [RbSe₆ octahedron, angles 76 to 103°]", "Ce": "6 Se at 2.99 Å [CeSe₆ octahedron, angles 84 to 95°]", "Y": "6 Se at 2.90 Å [YSe₆ octahedron, angles 87 to 93°]", "Se1": "1 Y at 2.90 Å, 2 Ce at 2.99 Å and 3 Rb (2 at 3.42 and 1 at 3.48 Å)", "Se2": "1 Y at 2.90 Å, 2 Ce at 2.99 Å and 3 Rb (2 at 3.41 and 1 at 3.47 Å)"}, "lowest_mixture_of_other_formulas": [{"formula": "RbCeSe2", "space_group": "R-3m", "share_of_atoms": 0.667, "formation_energy_eV_per_atom": -2.017, "structure_is_from": "the Materials Project"}, {"formula": "RbYSe2", "space_group": "R-3m", "share_of_atoms": 0.333, "formation_energy_eV_per_atom": -2.043, "structure_is_by_analogy": true}], "energy_above_that_mixture_meV_per_atom": 3}, "notes_on_the_results": {"notes": ["The lowest orders that were compared lie within 1 meV per magnetic atom of each other, so in this method the crystal would order only below about 10 K, if at all, unless other pairs of spins couple more strongly.", "Through its 6 Se, Ce shares edges with 3 Ce and 3 Y. Through its 6 Se, Y shares edges with 6 Ce. That count leaves out Rb.", "The magnetic order is undecided, since the lowest states are too close to rank with confidence.", "The gap depends on the order: in r²SCAN+rVV10 and on the same k-points, another state, with a net moment of 2.0 μB per formula unit, has a gap that is 0.10 eV narrower.", "The band gap is direct, at the zone-boundary point k = (0, 1, 0). The valence bands are as high at Γ, to within 0.01 eV. Here k is in the reciprocal axes of the conventional cell.", "Beside the open 4f shell of trivalent Ce, the gap in r²SCAN+rVV10 usually opens at the 4f levels, and one of this size was typically a third of HSE06's in our tests."]}, "run_times": {"relaxation_and_ground_state": ["The learned potential PET-MAD, first guess at the structure, which DFT may not use (12 atoms): 10 s on 4 vCPUs (Intel Xeon).", "r²SCAN+rVV10 single point (12 atoms, 3×3×3 k-mesh, spin-polarised): 94 s on 4 vCPUs (Intel Xeon).", "r²SCAN+rVV10 single point, 13 runs (spin-polarised): from 14 s (12 atoms, 60 k-points, light settings) to 90 s (12 atoms, 100 k-points) on 16 vCPUs, summing to 8.9 min.", "r²SCAN+rVV10 relaxation (12 atoms, 48 k-points, spin-polarised, 5 steps): 1.7 min on 16 vCPUs (Intel Xeon).", "r²SCAN+rVV10 single point (12 atoms, 48 k-points, light settings): 14 s on 4 vCPUs (Intel Xeon).", "r²SCAN+rVV10 single point, 4 runs (24 atoms, spin-polarised, light settings): from 29 s (24 k-points) to 74 s (32 k-points) on 16 vCPUs (Intel Xeon), summing to 3.7 min.", "r²SCAN+rVV10 single point with band energies, 2 runs (12 atoms, 100 k-points, spin-polarised): 58 s (bands at 77 k-points) and 1.9 min (bands at 18 k-points) on 16 vCPUs.", "Together these used 4.7 vCPU-hours."]}}